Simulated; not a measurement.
{"formula": "VMn3Ru4", "space_group": "Pmmm", "property": "electric field gradients and quadrupole couplings", "method": {"name": "r²SCAN", "program": "dft", "known_error": "In our tests on 74 crystals, none a known magnet or with a U, 83 quadrupole couplings lay typically 10% from the measured ones, but small ones can be far off, and in four salts with nearly degenerate d orbitals Fe's Mössbauer splittings were mostly 1.6 to 3 times too large."}, "notes": ["The gradients are for atoms at rest. Vzz is the tensor's principal value of largest size. A coupling is the size of eQVzz/h, for the isotope's tabulated quadrupole moment Q (Stone, IAEA, INDC(NDS)-0833, 2021). A site's number counts its element's sites in the structure's order.", "The gradients are those of the magnetic state, whose order, uneven filling of the orbitals or slight distortion can give a site a gradient or an asymmetry that the structure's symmetry forbids. Where it makes a site's atoms differ, the largest is given. An NQR line leaves out the hyperfine field of that order, which would split it.", "The remaining notes are on the crystal's structure and ground state.", "r²SCAN can give a metal moments that are too large, or that the real one lacks, and can choose the wrong order.", "r²SCAN's large moments on Mn made several metals' volumes over 5% too large in our tests."], "structure": {"cell": {"a": 3.014, "b": 4.228, "c": 8.446}, "sites": [["V", "1a", 0, 0, 0], ["Mn", "1c", 0, 0, 0.5], ["Mn", "2r", 0, 0.5, 0.2524], ["Ru", "1f", 0.5, 0.5, 0], ["Ru", "1h", 0.5, 0.5, 0.5], ["Ru", "2s", 0.5, 0, 0.2411]], "relaxed_in": "r²SCAN", "starting_structure": "a calculated one from the Alexandria database"}, "values": {"sites": {"V": {"Vzz_1e21_V_per_m2": 1.96, "asymmetry": 0.17, "Vzz_axis": "along b", "isotope": "51V", "quadrupole_coupling_size_MHz": 2.47, "highest_NQR_line_MHz": 0.527}, "Mn1": {"Vzz_1e21_V_per_m2": -0.22, "asymmetry": 0.14, "isotope": "55Mn", "quadrupole_coupling_size_MHz": 1.77, "highest_NQR_line_MHz": 0.529}, "Mn2": {"Vzz_1e21_V_per_m2": 0.13, "asymmetry": 0.44, "isotope": "55Mn", "quadrupole_coupling_size_MHz": 1.03, "highest_NQR_line_MHz": 0.299}, "Ru1": {"Vzz_1e21_V_per_m2": -2.99, "asymmetry": 0.8, "isotope": "101Ru", "quadrupole_coupling_size_MHz": 33.3, "highest_NQR_line_MHz": 9.11}, "Ru2": {"Vzz_1e21_V_per_m2": 0.73, "asymmetry": 0.45, "isotope": "101Ru", "quadrupole_coupling_size_MHz": 8.14, "highest_NQR_line_MHz": 2.35}, "Ru3": {"Vzz_1e21_V_per_m2": 0.71, "asymmetry": 0.32, "isotope": "101Ru", "quadrupole_coupling_size_MHz": 7.86, "highest_NQR_line_MHz": 2.31}}}, "ground_state": {"method": "r²SCAN", "program": "dft", "energy_above_hull_meV_per_atom": 0, "magnetic_order": "ferromagnetic"}, "notes_on_the_results": {"notes": ["By Löwdin's projections, V's d orbitals hold 3.79 electrons, and dxy + dx²−y² − (dxz + dyz)/2 − dz² is +0.10, with z along the axis of Vzz. These counts move charge from anions to cations, so they compare only between sites with like neighbours, and to about 0.03 electron. A positive imbalance makes Vzz more positive, but uneven p orbitals, which aren't counted, often outweigh it.", "At Mn1, Mn2, Ru1, Ru2 and Ru3, a coarser mesh of k-points may change the gradient by up to a quarter, or by 0.04 × 10²¹ V/m² where it is small."]}, "run_times": {"this_property": ["r²SCAN single point with electric field gradients, 2 runs (8 atoms, spin-polarised): 58 s (1,728 k-points) and 90 s (3,528 k-points) on 16 vCPUs (AMD EPYC).", "r²SCAN single point (8 atoms, 768 k-points, spin-polarised): 43 s on 16 vCPUs (AMD EPYC).", "Together these used 51 vCPU-minutes."]}}